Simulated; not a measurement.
{"formula": "ScCu4P2", "space_group": "R-3m", "property": "orbital make-up of the electronic states", "method": {"name": "r²SCAN, with Löwdin's projections of the states", "program": "our DFT code", "known_error": "In our tests on 61 crystals, our DFT code and VASP agreed within 0.05 eV on a centre and 1 point on a share nine times in ten, but another choice of orbitals often changes a share by 10 to 60% of itself, and typically moves a centre by 0.1 eV, or by 0.3 for an early metal's d and 0.7 for a metal's p."}, "notes": ["Our DFT code projects the states on free atoms' orbitals, made orthogonal by Löwdin's method, and our own script averages over energy, so counts and shares are approximate.", "A shell's centre is the mean energy of the middle 80% of its filled states, over all its element's atoms, and its marks are the means around their 10% and 90% points. Its count includes its share of the bonds, so a formally empty shell has one too.", "Energies are from the Fermi level, and states are counted down to −12 eV, or −17 for Sc 3d and P 3p. A shell may have gaps between its marks, so its centre is a mean and needn't be a level. Weight in a distant band can pull a mark far out, and the centre too.", "Densities of states are of both spins, and are converged to about 5%, except beside narrow peaks and in dips. Those at the Fermi level are averaged over about 0.1 eV, so beside a steep edge they take in its tail.", "The rest of the states lies in shells that aren't named, such as most elements' outer s, or in no orbital, as between the atoms. Most metals' empty p shells aren't projected on, so their neighbours' counts and shares take in part of that weight.", "The d shell of Sc is wide enough to take in part of the neighbours' states, so its weight in the filled states and at the Fermi level can be too high."], "values": {"filled_shells": {"Sc 3d": {"electrons_per_atom": 2.0, "centre_eV": -3.06, "lower_mark_eV": -8.2, "upper_mark_eV": -0.5}, "Cu 3d": {"electrons_per_atom": 9.7, "centre_eV": -3.87, "lower_mark_eV": -5.5, "upper_mark_eV": -2.5}, "P 3p": {"electrons_per_atom": 4.2, "centre_eV": -4.85, "lower_mark_eV": -7.5, "upper_mark_eV": -1.5}}, "states_at_the_fermi_level_per_eV_per_atom": 0.18, "mean_states_per_eV_per_atom_in_ranges_from_the_fermi_level": {"−1.5 to 0 eV": 0.26, "−0.3 to 0 eV": 0.17, "0 to 0.3 eV": 0.17, "0 to 1.5 eV": 0.31}, "shares_at_the_fermi_level_percent": {"Sc 3d": 41, "P 3p": 17, "Cu 3d": 13, "the rest": 29}, "states_at_the_fermi_level_per_eV_per_atom_of_its_element": {"Sc 3d": 0.5, "Cu 3d": 0.04, "P 3p": 0.1}}, "structure": {"cell": {"a": 3.923, "c": 21.097}, "sites": [["Sc", "3a", 0, 0, 0], ["Cu", "6c", 0, 0, 0.1474], ["Cu", "6c", 0, 0, 0.4288], ["P", "6c", 0, 0, 0.2586]], "relaxed_in": "r²SCAN", "starting_structure": "a calculated one from the Alexandria database"}, "ground_state": {"method": "r²SCAN", "program": "our DFT code", "energy_above_hull_meV_per_atom": 62, "magnetic_order": "none"}, "notes_on_the_results": {"notes": ["Within 1.5 eV of the Fermi level the density of states, per eV and atom and averaged over about 0.1 eV, is highest (0.72) at +1.25 eV. Within 1.5 eV of the Fermi level it is lowest (0.084) at +0.75 eV.", "The remaining notes are on the crystal's structure and ground state.", "Another structure of this formula, one from Alexandria in space group P4_2/mnm, lies 54 meV per atom below the crystal."]}, "run_times": {"this_property": ["Our DFT code, r²SCAN single point with density of states (7 atoms, 11×11×11 k-mesh, 20×20×20 k-mesh for the density of states): 50 s on 16 vCPUs (Intel Xeon)."]}}